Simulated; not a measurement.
{"formula": "Ca2GaGeAs", "space_group": "P2_1/m", "property": "plasma frequency and Fermi velocity", "method": {"name": "r²SCAN+rVV10", "program": "The DFT code and BoltzTraP2 26.3.1", "known_error": "In our tests on 28 metals, its plasma frequencies missed the measured ones by 13% in the median and were mostly too high, most of all in the magnets Fe and FeSn, at 1.7 and 2.6 times the measured."}, "notes": ["BoltzTraP2 interpolated the bands from 1661 irreducible k-points. The sums over the Fermi surface are at 300 K, without spin–orbit coupling. The plasma frequency is Drude's, unscreened. All electrons are taken to have one mean free path λ, which isn't calculated. Correlations that make electrons heavier are left out."], "caution": "Some of these results are doubtful; see the notes after them.", "structure": {"cell": {"a": 7.307, "b": 4.13, "c": 8.843, "beta": 106.91}, "sites": [["Ca", "2e", 0.1707, 0.25, 0.4033], ["Ca", "2e", 0.2334, 0.25, 0.9675], ["Ga", "2e", 0.4922, 0.25, 0.7258], ["Ge", "2e", 0.7024, 0.25, 0.304], ["As", "2e", 0.8294, 0.25, 0.8223]], "relaxed_in": "r²SCAN+rVV10", "starting_structure": "a calculated one from the Alexandria database"}, "values": {"plasma_frequency_eV": 0.35, "rms_fermi_velocity_1e5_m_per_s": 2.5, "resistivity_times_mean_free_path_1e-16_ohm_m2": null, "lowest_plasma_frequency_eV": 0.18, "highest_plasma_frequency_eV": 0.52, "resistivity_times_mean_free_path_along_best_axis_1e-16_ohm_m2": 601, "resistivity_times_mean_free_path_along_worst_axis_1e-16_ohm_m2": null}, "ground_state": {"method": "r²SCAN+rVV10", "program": "dft", "energy_above_hull_meV_per_atom": 110, "magnetic_order": "none"}, "notes_on_the_results": {"notes": ["The plasma frequency is 0.52 eV along b, 0.23 at 12° from the normal to the bc plane and 0.18 at 12° from c, with a root mean square of 0.35. On their own k-mesh, these sums have 0.019 states per eV and atom at the Fermi level.", "The resistivity times λ is 601 × 10⁻¹⁶ Ω m² along b, 1800 at 9° from the normal to the bc plane and 3000 at 9° from c, with a harmonic mean of 1200. A product of over 999 isn't given as a value, since it is only rough, and the k-mesh's noise can make it far too low.", "A plasma frequency under 0.2 eV may be mostly the k-mesh's noise.", "In this method it has few carriers, whose number rests on a slight overlap of the bands, so these figures are only rough.", "The remaining notes are on the crystal's structure and ground state.", "The ground state's bands, in r²SCAN+rVV10, touch or overlap only slightly, and that functional can close a real gap."]}, "run_times": {"this_property": ["r²SCAN+rVV10 single point with band energies, 7 runs (10 atoms, 168 k-points): from 12 s (bands at 84 k-points) to 42 s (bands at 1,661 k-points) on 16 vCPUs, summing to 2.4 min.", "BoltzTraP2, band interpolation and Boltzmann transport, 4 runs (10 atoms, 3 bands): from 2 s (84 irreducible k-points) to 12 s (1,661 irreducible k-points) on 4 vCPUs (AMD EPYC), summing to 19 s.", "Together these used 40 vCPU-minutes."]}}